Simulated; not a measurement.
{"formula": "La2Np2O7", "space_group": "Fd-3m", "property": "effective masses", "method": {"name": "r²SCAN without spin–orbit coupling or phonons, as the bare bands' conductivity masses, averaged over each edge's carriers at 300 K", "program": "The DFT code and BoltzTraP2 26.3.1"}, "notes": ["The distance to the next band is the least at one k-point, among the states within 0.1 eV of the edge.", "A density-of-states mass is that of one band with both spins which would hold as many carriers.", "The moments are held in their order, which a real crystal may have lost at 300 K. Another order, even of nearly the same energy, can halve or double a heavy mass.", "In reality an actinide's 5f bands are much changed by spin–orbit coupling and by correlation, which are left out, so the figures for any edge that is made of them are only a rough guide.", "The remaining notes are on the crystal's structure and ground state.", "A partly filled 5f shell has several states in r²SCAN, and a calculation can end in one that is up to 0.1 eV per atom above the lowest, with another gap and another ranking of the magnetic orders.", "The ground state's moments on neptunium are the spins alone, without the orbital moments that spin–orbit coupling brings. The real moments on neptunium, and their order, may be quite different, or they may vanish.", "r²SCAN puts the filled 5f levels of neptunium too high and the empty ones too low, so the real gap may be much wider than r²SCAN's, as it was by 1.5 to 2 eV in our tests of three dioxides.", "With spin–orbit coupling a gap in r²SCAN is usually too narrow, so it needn't be nearer the real one than the gap without.", "r²SCAN can choose the wrong magnetic order, or give one to a crystal that really has none."], "caution": "Some of these results are doubtful; see the notes after them.", "values": {"electron_mass_mₑ": 3.9, "electron_density_of_states_mass_mₑ": 2.5, "effective_density_of_conduction_states_at_300_K_per_cm3": 1e+20, "conduction_bottom_at": "Γ", "distance_to_the_next_conduction_band_of_its_spin_eV": 0.0, "distance_to_the_conduction_bottom_of_the_other_spin_eV": 0.4, "hole_mass_mₑ": 23, "hole_density_of_states_mass_mₑ": 14, "effective_density_of_valence_states_at_300_K_per_cm3": 1.3e+21, "valence_top_at": "Γ", "distance_to_the_next_valence_band_of_its_spin_eV": 0.0, "distance_to_the_valence_top_of_the_other_spin_eV": 2.71}, "structure": {"origin_choice": 2, "cell": {"a": 11.182}, "sites": [["La", "16c", 0, 0, 0], ["Np", "16d", 0.5, 0.5, 0.5], ["O", "8a", 0.125, 0.125, 0.125], ["O", "48f", 0.4072, 0.125, 0.125]], "relaxed_in": "r²SCAN", "starting_structure": "a calculated one from the Alexandria database"}, "ground_state": {"method": "r²SCAN", "program": "dft", "energy_above_hull_meV_per_atom": 28, "magnetic_order": "ferromagnetic"}, "notes_on_the_results": {"notes": ["Three bands of one spin meet at the valence top, to within 5 meV.", "The gap of these bands, 0.89 eV, is well under HSE06's, 2.43, so their edges may be other states than the real ones, or have other shapes."], "on_the_method": {"known_error": "We have no test on magnets or on bands as narrow as its electrons' and holes', whose masses depend strongly on the functional, and whose real carriers often hop as small polarons."}}, "run_times": {"this_property": ["r²SCAN single point with band energies, 5 runs (22 atoms, 128 k-points, spin-polarised): from 32 s (bands at 16 k-points) to 3.7 min (bands at 320 k-points) on 16 vCPUs (Intel Xeon), summing to 9.1 min.", "BoltzTraP2, band interpolation and Boltzmann transport (22 atoms, 22 bands, 97 irreducible k-points): 9 s on 4 vCPUs (Intel Xeon).", "Together these used 2.4 vCPU-hours."]}}